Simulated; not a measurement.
{"formula": "Sr2FeO3Br", "space_group": "P4/nmm", "property": "electronic permittivity and Born charges", "method": {"name": "HSE06 perturbation theory, with the ions held, on the structure from r²SCAN+U+rVV10 (U = 2.5 eV on Fe), in its magnetic order and averaged over that order's domains", "program": "dft", "known_error": "In our tests of HSE06 on 15 magnetic insulators, beside four in which it gave no value or didn't finish, the electronic permittivity was typically 6% from the measured one, and no crystal's mean error was much over 10%, except in two compounds of Eu, whose values were 20 and 51% too high, but no tested crystal was made of layers or chains."}, "notes": ["The indices and the reflectance, at normal incidence, hold well below the gap and above the vibrations, and the polarisability is by Clausius and Mossotti's relation. A single permittivity is a mean over directions, and the single index and the reflectance follow from the mean electronic permittivity. The principal indices are listed lowest first, and the birefringence is their spread.", "Tensors have x along a and y in the plane of a and b, and a Born tensor is that of the atom at its site's listed position, with a row for each direction of the field. An element's sites are numbered in the structure's order.", "The structure's stability wasn't tested in HSE06.", "The remaining notes are on the crystal's structure and ground state.", "In our tests on oxides, the gap in r²SCAN with a U missed measured ones by 0.5 eV on average, and was about as often too wide as too narrow.", "r²SCAN+U+rVV10 can choose the wrong magnetic order, or give one to a crystal that really has none."], "structure": {"origin_choice": 2, "cell": {"a": 3.929, "c": 15.15}, "sites": [["Sr", "2c", 0.25, 0.25, 0.0905], ["Sr", "2c", 0.25, 0.25, 0.3234], ["Fe", "2c", 0.25, 0.25, 0.8048], ["O", "2c", 0.25, 0.25, 0.9299], ["O", "4f", 0.75, 0.25, 0.2168], ["Br", "2c", 0.25, 0.25, 0.5848]], "relaxed_in": "r²SCAN+U+rVV10 (U = 2.5 eV on Fe)", "starting_structure": "a measured one from the Crystallography Open Database"}, "values": {"electronic_permittivity": 3.98, "refractive_index": 2.0, "principal_refractive_indices": [1.947, 2.019, 2.019], "birefringence": 0.072, "reflectance_below_the_gap": 0.11, "electronic_polarisability_Å3_per_formula_unit": 13.9, "electronic_permittivity_tensor": [[4.08, 0, 0], [0, 4.08, 0], [0, 0, 3.79]], "born_charges_e": [{"site": "Sr1", "mean": 2.41, "tensor": [[2.36, 0, 0], [0, 2.36, 0], [0, 0, 2.53]]}, {"site": "Sr2", "mean": 2.46, "tensor": [[2.43, 0, 0], [0, 2.43, 0], [0, 0, 2.51]]}, {"site": "Fe", "mean": 3.54, "tensor": [[4.03, 0, 0], [0, 4.03, 0], [0, 0, 2.55]]}, {"site": "O1", "mean": -2.18, "tensor": [[-1.8, 0, 0], [0, -1.8, 0], [0, 0, -2.92]]}, {"site": "O2", "mean": -2.5, "tensor": [[-2.11, 0, 0], [0, -3.68, 0], [0, 0, -1.7]]}, {"site": "Br", "mean": -1.23, "tensor": [[-1.22, 0, 0], [0, -1.22, 0], [0, 0, -1.27]]}]}, "ground_state": {"method": "r²SCAN+U+rVV10", "program": "dft", "energy_above_hull_meV_per_atom": 0, "magnetic_order": "antiferromagnetic"}, "run_times": {"this_property": ["HSE06 single point (28 atoms, 16 k-points, spin-polarised): 41 s on 16 vCPUs (AMD EPYC).", "HSE06 DFPT permittivity and Born charges with their ground state (28 atoms, 16 k-points, further k-points of its own for the field's response, spin-polarised): 5.5 min on 32 vCPUs (AMD EPYC).", "Together these used 3.1 vCPU-hours."]}}